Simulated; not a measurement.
{"fragment": "SiOC(CH3)(CHC(CH3)(O))", "formula": "SiC5H7O2", "face": "NiSi(010)", "about": "Part of a network of reactions for the thermal atomic layer deposition of NiSi on itself. The slab was cut from the crystal at rev-vdW-DF2's lattice (a = 5.156, b = 3.364, c = 5.600 Å), and is 6.7 Å thick, with its lowest 40% of atoms held and Ni and Si outermost. In rev-vdW-DF2 its surface energy is 16% above that of the lowest face that was tried, (111), at chemical potentials midway between those of the film's equilibria with its two neighbouring solids. In rev-vdW-DF2's tests of this slab with Cl, CO and an adatom, a finer k-mesh than the energies' moved an energy of adsorption by up to 0.01 eV (0.9%), a wider cell (where the site was the same) by 0.05 eV (3.9%), and more held layers by 0.03 eV (2.3%), where the percentages are of those energies' mean size. Large adsorbates in the wide cell also shift the top atoms sideways, by up to 0.5 Å, which those tests don't cover. ", "method": "Plane-wave PAW DFT. rev-vdW-DF2 made the structures and vibrations, from starts that learned potentials proposed, and r²SCAN+rVV10, optB88-vdW and RPBE are single points on those structures. optB88-vdW is close kin to rev-vdW-DF2, so their agreement shows little, and RPBE has no dispersion, so it binds large fragments too weakly. A star marks what is adsorbed. Each fragment is alone in its cell on a clean face, where a film that grows is crowded and rough. Energies are electronic, with no zero-point energy unless they say so. The slab is Ni40Si40, with its lowest 32 atoms held, in a cell of 1.16 nm² by 25 Å, with a dipole correction. Its k-mesh is 2×2 shifted for structures and 3×3 shifted for energies, which are extrapolated from a Gaussian smearing of 0.2 eV. Each energy had a search for lower electronic states. rev-vdW-DF2's also tested for a magnet, and the other methods have spin only where it found one. Free molecules and solids were relaxed in rev-vdW-DF2 too, in cells and meshes of their own, and each method has one cutoff for them and the slab. Atoms count as bonded within 1.22 times the sum of their covalent radii plus 0.1 Å, and hollows of different stacking aren't told apart. Wavenumbers are with the slab held still, so by the reduced mass the stretch of a bond to one of its atoms is too low, by up to about half where that atom is much the lighter.", "search": "The learned potential PET-MAD relaxed 112 starts, which were made by docking it at random sites. It then tried 96 changes to the lowest. Another learned potential relaxed 144 more starts. DFT relaxed 5 of the proposed structures.", "known_errors": ["Against 9 binding energies of H, O and small molecules on Ru, Rh and Ir, derived from measurements, the mean absolute error was 0.33 eV (29% of the mean size) in rev-vdW-DF2, 0.49 (43%) in r²SCAN+rVV10, 0.33 (29%) in optB88-vdW and 0.29 (25%) in RPBE. In rev-vdW-DF2, all of them were too strong. RPBE's error is mostly that of NH₃ and two alkanes, which it binds too weakly or not at all. In rev-vdW-DF2, 7 differences between them of over 0.2 eV (0.61 on average) were 25% off, and 100% had the right sign. So rev-vdW-DF2 missed our pass mark (0.2 eV and 25%, with differences under 50% off and 85% right in sign). Trends between faces are barely tested. No measured case had a halogen, a precursor or a large ligand, or was on Mo or a compound.", "A random 75 early fragments were searched again, about three times as hard and from another seed. In rev-vdW-DF2 that found a state over 0.1 eV lower (3% of a mean formation energy) in 6 of them, by at most 0.8 eV. The larger ones among them had had about 50 to 65 starts on PET-MAD, where later ones have 112."], "first_starts_that_became_something_else_on_PET-MAD": {"acac* + Si*": 12, "cyclo[C(CH3)(CHC(CH3)(O))OSi]*": 7, "cyclo[C(CH3)CHC(CH3)OSiO]*": 6, "cyclo[C(CH3)(O)CHC(CH3)OSi]*": 3, "others": 6}, "formation_energy_eV": {"reaction": "5 CH4(g) + 2 H2O(g) + SiH4(g) → SiOC(CH3)(CHC(CH3)(O))* + 10.5 H2(g)", "rev-vdW-DF2": 2.54, "r²SCAN+rVV10": 2.93, "optB88-vdW": 2.45, "RPBE": 4.95, "range": "2.50 eV, 78% of their mean size (0.48 eV without RPBE)", "signs": "agree"}, "in_rev-vdW-DF2": {"bonded": "C to 1 Si; O to 1 Si; Si to 2 Ni and 2 Si", "bonds_to_the_slab_Å": {"C5–Si(s)": [1.99], "O6–Si(s)": [1.68], "Si15–Ni(s)": [2.22, 2.65], "Si15–Si(s)": [2.37, 2.77]}, "own_bonds_Å": {"C1–C5": 1.53, "C5–O6": 1.45, "C5–C7": 1.51, "C7–C9": 1.35, "C9–C10": 1.49, "C9–O14": 1.39, "O14–Si15": 1.7}, "bader_charge_e": -1.13, "bader_charges_e": {"C1": 0.03, "C5": -0.09, "O6": -1.31, "C7": -0.04, "C9": 0.45, "C10": 0.04, "O14": -1.34, "Si15": 0.99}, "work_function_eV": {"clean": 5.01, "with_it": 4.62}, "d_band_centre_of_the_bonded_atoms_when_clean_eV": -1.77, "largest_move_of_a_slab_atom_Å": 0.34, "poses_and_their_eV_above_it_on_the_structures_mesh": [["C to 1 Si; O to 1 Si; Si to 2 Ni and 2 Si", 0.0], ["C to 1 Si; O to 1 Si; C to 1 Ni; Si to 2 Ni and 2 Si", 0.14], ["C to 1 Si; O to 1 Si; Si to 2 Ni and 2 Si", 0.14]], "structure_Å": "C1 0.00 0.00 2.77; H2 0.41 -0.43 3.70; H3 -0.67 -0.73 2.30; H4 -0.58 0.90 3.02; C5 1.16 0.35 1.84; O6 1.87 -0.90 1.57; C7 2.12 1.30 2.50; H8 3.10 0.87 2.73; C9 1.89 2.55 2.97; C10 2.87 3.36 3.73; H11 3.09 4.30 3.19; H12 3.80 2.82 3.90; H13 2.44 3.66 4.71; O14 0.67 3.19 2.75; Si15 0.46 3.83 1.20; Si(s) 0.41 1.05 0.13; Si(s) 2.61 -1.23 0.10; Si(s) 2.53 3.85 0.04; Si(s) 0.59 6.36 0.05; Ni(s) -1.47 5.28 0.11; Ni(s) -1.02 2.81 -0.10"}, "doubts": ["Some of these results are doubtful; see the notes after them."], "notes_on_the_results": {"doubts": ["In DFT 1 of its 5 starts didn't stay whole, and the lowest of those became acac* + Si*, so this minimum may be a high and short-lived one, whose energy is no guide to how strongly the face binds it."]}, "run_times": ["a search for a fragment's poses with the learned potential PET-MAD (95 atoms): 909 s on 16 vCPUs (AMD EPYC).", "relaxations with a learned potential, and not DFT (95 atoms): 41 s on one shared H100.", "rev-vdW-DF2 relaxation of a slab, 6 runs (80 to 95 atoms): 40 to 230 s each on 16 vCPUs (AMD EPYC, Intel Xeon).", "rev-vdW-DF2 single point on a slab, with a search for lower electronic states, 3 runs (80 to 95 atoms): 38 to 545 s each on 16 vCPUs (AMD EPYC, Intel Xeon).", "r²SCAN+rVV10 single point on a slab, with a search for lower electronic states, 2 runs (80 to 95 atoms): 172 to 477 s each on 16 vCPUs (AMD EPYC, Intel Xeon).", "optB88-vdW single point on a slab, with a search for lower electronic states, 2 runs (80 to 95 atoms): 35 to 134 s each on 16 vCPUs (AMD EPYC, Intel Xeon).", "RPBE single point on a slab, with a search for lower electronic states, 2 runs (80 to 95 atoms): 28 to 50 s each on 16 vCPUs (AMD EPYC).", "rev-vdW-DF2 force constants of an adsorbate by finite differences in the DFT code, 3 runs (95 atoms): 450 to 838 s each on 16 vCPUs (AMD EPYC, Intel Xeon)."]}